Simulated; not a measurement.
{"formula": "K4CoP2S8", "space_group": "P-1", "property": "effective masses", "method": {"name": "r²SCAN+rVV10 without spin–orbit coupling or phonons, as the bare bands' conductivity masses, averaged over each edge's carriers at 300 K", "program": "The DFT code and BoltzTraP2 26.3.1"}, "notes": ["A carrier's mass is the harmonic mean over directions.", "The distance to the next band is the least at one k-point, among the states within 0.1 eV of the edge.", "The moments are held in their order, which a real crystal may have lost at 300 K. Another order, even of nearly the same energy, can halve or double a heavy mass.", "Values are capped at 50 mₑ. A heavier mass is only rough, and the interpolation's noise can make it far too light.", "The remaining notes are on the crystal's structure and ground state.", "Without a U, the gap in r²SCAN+rVV10 of a compound with moments on an open d shell can be several times too narrow.", "r²SCAN+rVV10 can choose the wrong magnetic order, or give one to a crystal that really has none."], "caution": "Some of these results are doubtful; see the notes after them.", "values": {"electron_mass_mₑ": 8.7, "electron_masses_by_direction_mₑ": {"at 9° from [10−1]": 5.0, "at 22° from [1−11]": 9.8, "at 25° from [111]": 25}, "electron_density_of_states_mass_mₑ": 8.1, "effective_density_of_conduction_states_at_300_K_per_cm3": 5.8e+20, "distance_to_the_next_conduction_band_of_its_spin_eV": 0.2, "hole_mass_mₑ": "over 50", "hole_masses_by_direction_mₑ": {"at 10° from [01−1]": "over 50", "at 11° from [1−1−1]": "over 50", "at 17° from a": "over 50"}, "hole_density_of_states_mass_mₑ": 16, "effective_density_of_valence_states_at_300_K_per_cm3": 1.6e+21, "distance_to_the_next_valence_band_of_its_spin_eV": 0.34}, "structure": {"cell": {"a": 6.371, "b": 6.788, "c": 8.902, "alpha": 87.28, "beta": 79.76, "gamma": 83.49}, "sites": [["K", "2i", 0.2604, 0.7737, 0.5104], ["K", "2i", 0.2973, 0.3306, 0.138], ["Co", "1a", 0, 0, 0], ["P", "2i", 0.1654, 0.2673, 0.7376], ["S", "2i", 0.1424, 0.8083, 0.1776], ["S", "2i", 0.2188, 0.5288, 0.8134], ["S", "2i", 0.2371, 0.2537, 0.5074], ["S", "2i", 0.3169, 0.0346, 0.854]], "relaxed_in": "r²SCAN+rVV10", "starting_structure": "a calculated one from the Open Quantum Materials Database"}, "ground_state": {"method": "r²SCAN+rVV10", "program": "dft", "energy_above_hull_meV_per_atom": 34, "magnetic_order": "antiferromagnetic", "kind_of_order_is_decided_in_this_method": false}, "notes_on_the_results": {"notes": ["Holes: 86 mₑ at 10° from [01−1], 180 at 11° from [1−1−1] and 380 at 17° from a, with a harmonic mean of 150. Their density-of-states mass, with all bands and valleys, is 16.2 mₑ. At the edge's own wavevector, the next band of its spin lies 0.35 eV lower. Among the states within 0.1 eV of the edge, that vertical distance falls to about 0.34 eV.", "The gap of these bands, 1.33 eV, is well under HSE06's, 3.03, but HSE06 can overstate the gaps of such compounds, so either may be the nearer.", "The magnetic cell is twice as large as the crystal's primitive cell. That folds the bands, so the next band can be the same one, brought from another wavevector.", "The remaining notes are on the crystal's structure and ground state.", "The magnetic order is undecided, since the lowest states are too close to rank with confidence.", "The gap depends on the order: in r²SCAN+rVV10 and on the same k-points, another state, with a net moment of 1.0 μB per formula unit, has a gap that is 0.11 eV narrower."], "on_the_method": {"known_error": "We have no test on magnets or on bands as narrow as its electrons' and holes', whose masses depend strongly on the functional, and whose real carriers often hop as small polarons."}}, "run_times": {"this_property": ["r²SCAN+rVV10 single point with band energies, 5 runs (30 atoms, 60 k-points, spin-polarised): from 50 s (bands at 2 k-points) to 3.7 min (bands at 320 k-points) on 16 vCPUs (Intel Xeon), summing to 12 min.", "BoltzTraP2, band interpolation and Boltzmann transport (30 atoms, 10 bands, 301 irreducible k-points): 4 s on 4 vCPUs (AMD EPYC).", "Together these used 3.2 vCPU-hours."]}}